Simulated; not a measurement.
{"formula": "Cu3Ga2(SeO3)6", "space_group": "P2_1/c", "property": "effective masses", "method": {"name": "r²SCAN without spin–orbit coupling or phonons, as the bare bands' conductivity masses, averaged over each edge's carriers at 300 K", "program": "The DFT code and BoltzTraP2 26.3.1", "known_error": "We have no test on magnets or on bands as narrow as its electrons' and holes', whose masses depend strongly on the functional, and whose real carriers often hop as small polarons."}, "notes": ["A carrier's mass is the harmonic mean over directions.", "The distance to the next band is the least at one k-point, among the states within 0.1 eV of the edge.", "The moments are held in their order, which a real crystal may have lost at 300 K. Another order, even of nearly the same energy, can halve or double a heavy mass.", "Values are capped at 50 mₑ. A heavier mass is only rough, and the interpolation's noise can make it far too light.", "Coordinates of k are in the reciprocal axes of the conventional cell.", "The remaining notes are on the crystal's structure and ground state.", "r²SCAN can choose the wrong magnetic order, or give one to a crystal that really has none."], "caution": "Some of these results are doubtful; see the notes after them.", "structure": {"cell": {"a": 12.279, "b": 8.19, "c": 7.605, "beta": 95.84}, "sites": [["Cu", "2a", 0, 0, 0], ["Cu", "4e", 0.1206, 0.1243, 0.3681], ["Ga", "4e", 0.3254, 0.5064, 0.1342], ["Se", "4e", 0.1069, 0.6885, 0.1877], ["Se", "4e", 0.2866, 0.0972, 0.0517], ["Se", "4e", 0.4561, 0.698, 0.862], ["O", "4e", -0.0009, 0.7335, 0.5427], ["O", "4e", 0.017, 0.5362, 0.2451], ["O", "4e", 0.1781, 0.0323, 0.154], ["O", "4e", 0.177, 0.594, 0.0364], ["O", "4e", 0.2465, 0.0171, 0.8496], ["O", "4e", 0.2498, 0.1985, 0.5126], ["O", "4e", 0.3673, 0.7331, 0.1913], ["O", "4e", 0.3869, 0.526, 0.9116], ["O", "4e", 0.4463, 0.1107, 0.756]], "relaxed_in": "r²SCAN", "starting_structure": "a measured one from the Crystallography Open Database"}, "values": {"electron_mass_mₑ": "over 50", "electron_masses_by_direction_mₑ": {"along c": 39, "along b": "over 50", "normal to the bc plane": "over 50"}, "electron_density_of_states_mass_mₑ": 16, "effective_density_of_conduction_states_at_300_K_per_cm3": 1.6e+21, "conduction_bottom_at": "zone-boundary point k = (0, 0.5, 0.5)", "distance_to_the_next_conduction_band_of_its_spin_eV": 0.0, "hole_mass_mₑ": 36, "hole_masses_by_direction_mₑ": {"along b": 20, "at 3° from the normal to the ab plane": "over 50", "at 3° from a": "over 50"}, "hole_density_of_states_mass_mₑ": 10, "effective_density_of_valence_states_at_300_K_per_cm3": 8.2e+20, "valence_top_at": "zone-boundary point k = (0, 0.5, 0.5)", "distance_to_the_next_valence_band_of_its_spin_eV": 0.14}, "ground_state": {"method": "r²SCAN", "program": "dft", "energy_above_hull_meV_per_atom": 0, "magnetic_order": "antiferromagnetic"}, "notes_on_the_results": {"notes": ["Electrons, whose edge lies at the zone-boundary point k = (0, 0.5, 0.5): 39.0 mₑ along c, 65 along b and 500 normal to the bc plane, with a harmonic mean of 70. Their density-of-states mass, with all bands and valleys, is 15.7 mₑ. At the edge's own wavevector, the next band of its spin lies 0.07 eV higher. Among the states within 0.1 eV of the edge, that vertical distance falls to zero.", "Holes, whose edge lies at the zone-boundary point k = (0, 0.5, 0.5): 19.5 mₑ along b, 56 at 3° from the normal to the ab plane and 66 at 3° from a, with a harmonic mean of 35.6. Their density-of-states mass, with all bands and valleys, is 10.2 mₑ. At the edge's own wavevector, the next band of its spin lies 0.21 eV lower. Among the states within 0.1 eV of the edge, that vertical distance falls to about 0.14 eV.", "HSE06 puts the valence top at Γ, so the holes' masses may differ from these.", "The gap of these bands, 1.22 eV, is well under HSE06's, 3.36, but HSE06 can overstate the gaps of such compounds, so either may be the nearer.", "The remaining notes are on the crystal's structure and ground state.", "Without a U, the gap in r²SCAN of a compound with moments on an open d shell can be several times too narrow."]}, "run_times": {"this_property": ["r²SCAN single point with band energies, 6 runs (58 atoms, 60 k-points, spin-polarised): from 2.3 min (bands at 38 k-points) to 6.7 min (bands at 160 k-points) on 16 vCPUs (AMD EPYC), summing to 30 min.", "BoltzTraP2, band interpolation and Boltzmann transport (58 atoms, 20 bands, 66 irreducible k-points): 4 s on 4 vCPUs (Intel Xeon).", "Together these used 8.0 vCPU-hours."]}}